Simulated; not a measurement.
{"formula": "Hf6CuC4", "space_group": "Cmcm", "property": "electric field gradients and quadrupole couplings", "method": {"name": "r²SCAN", "program": "dft", "known_error": "In our tests on 74 crystals, 83 quadrupole couplings of various elements lay typically 10% from the measured ones, and within 25% four times in five, though small ones can be far off."}, "notes": ["The gradients are for atoms at rest. Vzz is the tensor's principal value of largest size. A coupling is the size of eQVzz/h, for the isotope's tabulated quadrupole moment Q (Stone, IAEA, INDC(NDS)-0833, 2021). A site's number counts its element's sites in the structure's order.", "Spin–orbit coupling is left out, which can move the gradients at and beside Hf. In our tests it moved some heavy elements' by next to nothing, and Bi's in Bi₂Se₃ by over half."], "caution": "Some of these results are doubtful; see the notes after them.", "values": {"sites": {"Hf1": {"Vzz_1e21_V_per_m2": -6.0, "asymmetry": 0.55, "isotope": "177Hf", "quadrupole_coupling_size_MHz": 489, "highest_NQR_line_MHz": 101}, "Hf2": {"Vzz_1e21_V_per_m2": -20.8, "asymmetry": 0.02, "isotope": "177Hf", "quadrupole_coupling_size_MHz": 1697, "highest_NQR_line_MHz": 364}, "Hf3": {"Vzz_1e21_V_per_m2": 12.8, "asymmetry": 0.05, "isotope": "177Hf", "quadrupole_coupling_size_MHz": 1043, "highest_NQR_line_MHz": 223}, "Hf4": {"Vzz_1e21_V_per_m2": -3.73, "asymmetry": 0.08, "isotope": "177Hf", "quadrupole_coupling_size_MHz": 304, "highest_NQR_line_MHz": 65.0}, "Cu": {"Vzz_1e21_V_per_m2": -4.9, "asymmetry": 0.38, "Vzz_axis": "along c", "isotope": "63Cu", "quadrupole_coupling_size_MHz": 26.1, "highest_NQR_line_MHz": 13.3}, "C1": {"Vzz_1e21_V_per_m2": -0.27, "asymmetry": 0.95}, "C2": {"Vzz_1e21_V_per_m2": -0.63, "asymmetry": 0.69}}}, "structure": {"cell": {"a": 3.314, "b": 10.983, "c": 17.286}, "sites": [["Hf", "4a", 0, 0, 0], ["Hf", "4c", 0, 0.1578, 0.25], ["Hf", "8f", 0, 0.2751, 0.5788], ["Hf", "8f", 0, 0.4609, 0.1533], ["Cu", "4c", 0, 0.8409, 0.25], ["C", "8f", 0, 0.0898, 0.1225], ["C", "8f", 0, 0.3615, 0.0403]], "relaxed_in": "r²SCAN", "starting_structure": "a guess, made by putting other elements into another crystal's structure, and relaxing or resizing it with learned potentials"}, "ground_state": {"method": "r²SCAN", "program": "dft", "energy_above_hull_meV_per_atom": 1, "magnetic_order": "none"}, "notes_on_the_results": {"notes": ["By Löwdin's projections, Cu's d orbitals hold 9.59 electrons, and dxy + dx²−y² − (dxz + dyz)/2 − dz² is −0.01, with z along the axis of Vzz. These counts move charge from anions to cations, so they compare only between sites with like neighbours, and to about 0.03 electron. A positive imbalance makes Vzz more positive, but uneven p orbitals, which aren't counted, often outweigh it.", "At Hf1, Hf2, Hf3, Hf4, C1 and C2, a coarser mesh of k-points may change the gradient by up to a quarter, or by 0.04 × 10²¹ V/m² where it is small.", "Where the asymmetry is near 1, Vzz's sign and axis say little."]}, "run_times": {"this_property": ["r²SCAN single point with electric field gradients, 2 runs (22 atoms): 55 s (300 k-points) and 91 s (588 k-points) on 16 vCPUs (Intel Xeon).", "r²SCAN single point (22 atoms, 300 k-points): 73 s on 16 vCPUs (Intel Xeon).", "Together these used 58 vCPU-minutes."]}}